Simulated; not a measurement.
{"material": "Fe(110) on MoN(10−11) (δ-MoN structure)", "family": "metal films on conducting carbides and nitrides", "design": {"metal": "Fe(110)", "substrate": "MoN(10-11)"}, "interface": "Fe(110) on MoN(10−11) (δ-MoN structure)", "metal_structure": "bcc", "model": "A clean film on a clean face, at 0 K. It is strained to a common cell with at least six of its atoms to a layer, and never to a smaller one or a multiple of that, even where the two lattices match, so it usually meets the face at many different sites. The work of adhesion is the work to part them, or twice the metal's surface energy if that is less. The contact angle follows from it by the Young–Dupré equation.", "method": "r²SCAN+rVV10 with PAW at 450 eV, in the DFT code. The learned potential PET-MAD searched for the face's reconstruction and the film's placing, and DFT relaxed the lowest that it found, with the ceramic's lower half held and the film's outer layers rigid. There is no dipole correction. Each material's crystal and surface energy, and an insulator's band edges, were calculated once beforehand, and aren't among this design's timed runs.", "check_against_measurements": {"summary": "The work of adhesion was compared with published wetting, mostly read at second hand (Samsonov 1980, Xiao 1996, Nicholas 1998, Frage 2002, and others). Nearly all is of liquid drops, whose works were divided by 0.78, the median ratio of the liquids' measured tensions to the calculated surface energies. Only six pairs on these crystals were scored, too few for a verdict. Changes between Ag, Cu, Co and Ni on TiN were 0.89 J/m² off, against 1.68 for predicting none. The one change of substrate was 2.7 J/m² off, against a single doubtful angle for Co on ZrN, so the least change is supported only for a change of metal. On TiN and TiC, Ag, Cu, Co and Sn came out 0.5 to 1.2 J/m² too high. Pairs that reacted in the laboratory or were disputed were left out, though some are allowed here, such as Co on TiC. The angle was not scored, and the height is unchecked. Those six are all on the rock salt structure. Two that were found later, Cu on Mo₂C and Ag on Ti₂SnC, were missed by 0.1 and 0.2 J/m². The second was calculated to wet fully, so its value is just twice silver's surface energy. The other structures are unchecked, as are films of Sb, Bi and compounds.", "properties": {"work of adhesion": {"bar": "missed, with an error in a change of 1.30 J/m² where at most 0.45 was allowed, on 4 independent changes where 8 were needed", "least_change_taken_as_resolved": "1.5 J/m²"}}}, "warnings": ["PET-MAD has no spin and distorts iron films, so this placing is little better than random. A defect left in the film can lower the work by about 0.25 J/m².", "The pair was screened for reactions by a potential with no spin, which can miss this metal's."], "caution": "Some of these results are doubtful; see the notes after them.", "work_of_adhesion_J_per_m2": 3.96, "work_to_part_J_per_m2": 3.96, "work_to_part_before_sides_relax_J_per_m2": 4.34, "work_to_part_by_PET_MAD_J_per_m2": 3.72, "given_back_as_sides_relax_J_per_m2": {"film": 0.15, "ceramic": 0.23}, "contact_angle_degrees": 67, "metal_surface_energy_J_per_m2": 2.84, "ceramic_surface_energy_mean_of_both_faces_J_per_m2": 2.66, "first_layer_above_highest_ceramic_atom_angstrom": 1.75, "first_layer_to_nearest_ceramic_atom": {"Fe–N": {"least_angstrom": 1.89, "mean_angstrom": 2.5, "film_atoms": 15, "film_atoms_near_the_least": 6, "near_means_within_angstrom": 0.35}, "Fe–Mo": {"least_angstrom": 2.45, "mean_angstrom": 2.64, "film_atoms": 15, "film_atoms_near_the_least": 13, "near_means_within_angstrom": 0.35}}, "in_the_top_angstrom_of_a_cell_of_the_bare_face": "4 N and 4 Mo", "area_angstrom2": 85.9, "film_principal_strains": [0.0598, -0.0626], "angle_as_laid_between_film_shortest_in_plane_bond_and_face_shortest_repeat_degrees": 11.4, "k_mesh": [4, 3, 1], "crystals": ["MoN is indexed in P63mc, with a = 5.723 Å, c = 5.630 Å, as DFT relaxed it. It started from the Crystallography Open Database's entry 1532798, which PET-MAD relaxed first."], "structure_relaxed_by_PET_MAD": {"cell_angstrom": [[-5.988, -5.347, 0.0], [10.068, -5.347, 0.0], [0.0, 0.0, 28.398]], "elements": ["N", "N", "N", "N", "Mo", "Mo", "Mo", "Mo", "Mo", "Mo", "Mo", "Mo", "N", "N", "N", "N", "N", "N", "N", "N", "Mo", "Mo", "Mo", "Mo", "Mo", "Mo", "Mo", "Mo", "N", "N", "N", "N", "N", "N", "N", "N", "Mo", "Mo", "Mo", "Mo", "Mo", "Mo", "Mo", "Mo", "N", "N", "N", "N", "N", "N", "N", "N", "Mo", "Mo", "Mo", "Mo", "Mo", "Mo", "Mo", "Mo", "N", "N", "N", "N", "N", "N", "N", "N", "Mo", "Mo", "Mo", "Mo", "Mo", "Mo", "Mo", "Mo", "N", "N", "N", "N", "N", "N", "N", "N", "Mo", "Mo", "Mo", "Mo", "Mo", "Mo", "Mo", "Mo", "N", "N", "N", "N", "Fe", "Fe", "Fe", "Fe", "Fe", "Fe", "Fe", "Fe", "Fe", "Fe", "Fe", "Fe", "Fe", "Fe", "Fe", "Fe", "Fe", "Fe", "Fe", "Fe", "Fe", "Fe", "Fe", "Fe", "Fe", "Fe", "Fe", "Fe", "Fe", "Fe", "Fe", "Fe", "Fe", "Fe", "Fe", "Fe", "Fe", "Fe", "Fe", "Fe", "Fe", "Fe", "Fe", "Fe", "Fe", "Fe", "Fe", "Fe", "Fe", "Fe", "Fe", "Fe", "Fe", "Fe", "Fe", "Fe", "Fe", "Fe", "Fe", "Fe"], "positions_angstrom": [[7.078, -6.489, 5.5], [-0.95, -6.489, 5.5], [-1.985, -3.822, 5.52], [6.043, -3.822, 5.52], [0.099, -3.026, 5.948], [2.14, -8.374, 5.948], [5.237, -5.67, 5.96], [-2.791, -5.67, 5.96], [6.252, -8.326, 5.959], [4.212, -2.978, 5.959], [9.131, -5.705, 5.964], [1.103, -5.705, 5.964], [-4.926, -4.945, 6.04], [3.102, -4.945, 6.04], [4.111, -7.618, 6.036], [2.071, -2.271, 6.036], [0.043, -4.558, 7.403], [8.071, -4.558, 7.403], [-0.96, -1.918, 7.4], [1.08, -7.266, 7.4], [7.036, -6.511, 7.582], [-0.992, -6.511, 7.582], [3.047, -6.474, 7.509], [1.007, -1.127, 7.509], [4.079, -9.185, 7.502], [2.039, -3.837, 7.502], [-2.009, -3.823, 7.6], [6.019, -3.823, 7.6], [6.102, -8.398, 8.037], [4.062, -3.05, 8.037], [5.085, -5.715, 8.037], [-2.943, -5.715, 8.037], [3.303, -7.934, 9.15], [1.263, -2.587, 9.15], [-5.841, -5.287, 9.165], [2.187, -5.287, 9.165], [-3.779, -4.519, 9.644], [4.249, -4.519, 9.644], [-0.744, -1.941, 9.602], [1.296, -7.289, 9.602], [0.192, -4.395, 9.602], [8.22, -4.395, 9.602], [5.31, -7.163, 9.653], [3.27, -1.815, 9.653], [7.332, -6.391, 9.768], [-0.696, -6.391, 9.768], [-1.842, -3.766, 9.885], [6.187, -3.766, 9.885], [4.192, -6.075, 11.139], [-3.839, -6.069, 11.133], [5.177, -8.744, 11.168], [3.136, -3.404, 11.132], [3.125, -7.96, 11.326], [1.091, -2.609, 11.305], [7.162, -7.91, 11.312], [-0.859, -7.92, 11.309], [6.209, -5.37, 11.317], [-1.819, -5.366, 11.304], [4.177, -10.718, 11.304], [2.137, -5.385, 11.304], [0.173, -4.54, 11.75], [8.195, -4.534, 11.78], [-0.889, -1.877, 11.783], [1.144, -7.234, 11.806], [-2.652, -4.068, 12.857], [5.396, -4.093, 12.892], [6.329, -6.759, 12.968], [-1.708, -6.77, 12.954], [8.336, -5.965, 13.441], [0.303, -5.962, 13.439], [5.418, -8.724, 13.362], [3.38, -3.407, 13.294], [4.335, -5.919, 13.332], [-3.702, -5.908, 13.29], [-0.643, -3.376, 13.409], [1.382, -8.739, 13.486], [3.377, -7.904, 13.55], [1.349, -2.548, 13.498], [-5.719, -5.236, 13.553], [2.306, -5.239, 13.53], [-1.687, -2.211, 14.917], [0.29, -7.515, 14.925], [-0.766, -4.876, 14.945], [7.34, -4.912, 15.02], [-2.761, -4.177, 15.05], [5.199, -4.121, 15.118], [1.254, -4.112, 15.075], [3.327, -9.457, 15.101], [0.274, -1.46, 15.026], [2.274, -6.797, 15.063], [6.36, -6.95, 15.16], [-1.771, -6.932, 15.115], [4.364, -6.023, 15.358], [-3.678, -6.049, 15.35], [5.349, -8.733, 15.535], [3.252, -3.385, 15.338], [0.161, -11.915, 17.494], [-0.246, -9.477, 17.525], [2.547, -12.807, 16.959], [1.963, -10.372, 17.046], [2.007, -7.758, 17.291], [4.927, -13.465, 17.254], [4.385, -11.044, 17.269], [4.362, -8.476, 17.185], [-2.151, -11.393, 17.136], [7.405, -14.157, 17.158], [6.828, -11.508, 17.139], [6.572, -9.004, 17.263], [9.881, -12.444, 17.034], [3.22, -15.36, 16.959], [5.53, -16.006, 17.252], [-1.321, -12.505, 19.084], [-1.748, -10.04, 19.056], [1.256, -13.143, 19.07], [0.888, -10.588, 19.135], [0.469, -8.055, 19.076], [3.523, -13.928, 18.954], [3.073, -11.472, 18.979], [2.827, -8.994, 19.012], [2.408, -6.389, 19.076], [6.029, -14.592, 19.047], [5.627, -12.106, 19.04], [5.204, -9.62, 19.046], [8.096, -12.747, 18.932], [7.653, -10.266, 18.965], [9.982, -11.035, 18.964], [0.287, -12.133, 20.879], [-0.13, -9.638, 20.879], [2.7, -12.846, 20.879], [2.283, -10.351, 20.879], [1.866, -7.855, 20.879], [5.113, -13.559, 20.879], [4.696, -11.064, 20.879], [4.279, -8.568, 20.879], [-2.126, -11.42, 20.879], [7.526, -14.272, 20.879], [7.109, -11.777, 20.879], [6.692, -9.281, 20.879], [9.522, -12.49, 20.879], [3.117, -15.342, 20.879], [5.53, -16.055, 20.879], [-0.711, -13.024, 22.898], [-1.128, -10.529, 22.898], [1.702, -13.737, 22.898], [1.285, -11.242, 22.898], [0.868, -8.746, 22.898], [4.115, -14.45, 22.898], [3.698, -11.955, 22.898], [3.281, -9.459, 22.898], [2.864, -6.964, 22.898], [6.528, -15.163, 22.898], [6.111, -12.668, 22.898], [5.694, -10.172, 22.898], [8.524, -13.381, 22.898], [8.107, -10.885, 22.898], [10.52, -11.598, 22.898]]}, "structure_relaxed_by_DFT": {"cell_angstrom": [[-5.988, -5.347, 0.0], [10.068, -5.347, 0.0], [0.0, 0.0, 28.398]], "elements": ["N", "N", "N", "N", "Mo", "Mo", "Mo", "Mo", "Mo", "Mo", "Mo", "Mo", "N", "N", "N", "N", "N", "N", "N", "N", "Mo", "Mo", "Mo", "Mo", "Mo", "Mo", "Mo", "Mo", "N", "N", "N", "N", "N", "N", "N", "N", "Mo", "Mo", "Mo", "Mo", "Mo", "Mo", "Mo", "Mo", "N", "N", "N", "N", "N", "N", "N", "N", "Mo", "Mo", "Mo", "Mo", "Mo", "Mo", "Mo", "Mo", "N", "N", "N", "N", "N", "N", "N", "N", "Mo", "Mo", "Mo", "Mo", "Mo", "Mo", "Mo", "Mo", "N", "N", "N", "N", "N", "N", "N", "N", "Mo", "Mo", "Mo", "Mo", "Mo", "Mo", "Mo", "Mo", "N", "N", "N", "N", "Fe", "Fe", "Fe", "Fe", "Fe", "Fe", "Fe", "Fe", "Fe", "Fe", "Fe", "Fe", "Fe", "Fe", "Fe", "Fe", "Fe", "Fe", "Fe", "Fe", "Fe", "Fe", "Fe", "Fe", "Fe", "Fe", "Fe", "Fe", "Fe", "Fe", "Fe", "Fe", "Fe", "Fe", "Fe", "Fe", "Fe", "Fe", "Fe", "Fe", "Fe", "Fe", "Fe", "Fe", "Fe", "Fe", "Fe", "Fe", "Fe", "Fe", "Fe", "Fe", "Fe", "Fe", "Fe", "Fe", "Fe", "Fe", "Fe", "Fe"], "positions_angstrom": [[7.078, -6.489, 5.5], [-0.95, -6.489, 5.5], [-1.985, -3.822, 5.52], [6.043, -3.822, 5.52], [0.099, -3.026, 5.948], [2.14, -8.374, 5.948], [5.237, -5.67, 5.96], [-2.791, -5.67, 5.96], [6.252, -8.326, 5.959], [4.212, -2.978, 5.959], [9.131, -5.705, 5.964], [1.103, -5.705, 5.964], [-4.926, -4.945, 6.04], [3.102, -4.945, 6.04], [4.111, -7.618, 6.036], [2.071, -2.271, 6.036], [0.043, -4.558, 7.403], [8.071, -4.558, 7.403], [-0.96, -1.918, 7.4], [1.08, -7.266, 7.4], [7.036, -6.511, 7.582], [-0.992, -6.511, 7.582], [3.047, -6.474, 7.509], [1.007, -1.127, 7.509], [4.079, -9.185, 7.502], [2.039, -3.837, 7.502], [-2.009, -3.823, 7.6], [6.019, -3.823, 7.6], [6.102, -8.398, 8.037], [4.062, -3.05, 8.037], [5.085, -5.715, 8.037], [-2.943, -5.715, 8.037], [3.303, -7.934, 9.15], [1.263, -2.587, 9.15], [-5.841, -5.287, 9.165], [2.187, -5.287, 9.165], [-3.779, -4.519, 9.644], [4.249, -4.519, 9.644], [-0.744, -1.941, 9.602], [1.296, -7.289, 9.602], [0.192, -4.395, 9.602], [8.22, -4.395, 9.602], [5.31, -7.163, 9.653], [3.27, -1.815, 9.653], [7.332, -6.391, 9.768], [-0.696, -6.391, 9.768], [-1.842, -3.766, 9.885], [6.187, -3.766, 9.885], [4.208, -6.072, 11.125], [-3.825, -6.068, 11.145], [5.174, -8.74, 11.151], [3.139, -3.393, 11.108], [3.14, -7.926, 11.325], [1.106, -2.581, 11.311], [7.16, -7.92, 11.322], [-0.862, -7.915, 11.306], [6.211, -5.375, 11.324], [-1.822, -5.366, 11.315], [4.196, -10.718, 11.304], [2.172, -5.369, 11.315], [0.185, -4.521, 11.747], [8.213, -4.52, 11.765], [-0.881, -1.878, 11.761], [1.157, -7.216, 11.778], [-2.67, -4.072, 12.868], [5.374, -4.079, 12.848], [6.305, -6.766, 12.954], [-1.71, -6.774, 12.921], [8.353, -5.994, 13.408], [0.335, -5.964, 13.403], [5.419, -8.736, 13.366], [3.367, -3.412, 13.298], [4.326, -5.904, 13.312], [-3.697, -5.919, 13.33], [-0.662, -3.33, 13.402], [1.381, -8.682, 13.441], [3.379, -7.887, 13.528], [1.348, -2.555, 13.499], [-5.713, -5.255, 13.51], [2.303, -5.242, 13.512], [-1.699, -2.185, 14.917], [0.305, -7.514, 14.838], [-0.737, -4.856, 14.912], [7.313, -4.883, 14.858], [-2.779, -4.145, 15.047], [5.199, -4.093, 15.083], [1.257, -4.108, 15.047], [3.297, -9.459, 15.009], [0.264, -1.482, 15.008], [2.293, -6.786, 15.04], [6.296, -6.935, 15.145], [-1.757, -6.874, 15.033], [4.334, -6.011, 15.345], [-3.688, -6.023, 15.43], [5.33, -8.754, 15.528], [3.274, -3.365, 15.345], [0.324, -11.838, 17.558], [-0.073, -9.436, 17.495], [2.641, -12.751, 17.044], [2.26, -10.23, 17.242], [1.912, -7.764, 17.33], [5.053, -13.387, 17.314], [4.648, -10.86, 17.253], [4.266, -8.354, 17.226], [-2.051, -11.205, 17.191], [7.524, -13.99, 17.222], [7.057, -11.436, 17.252], [6.607, -8.948, 17.392], [9.62, -12.371, 17.277], [3.218, -15.282, 17.035], [5.602, -15.956, 17.348], [-0.744, -12.837, 19.386], [-1.152, -10.318, 19.39], [1.707, -13.495, 19.366], [1.308, -10.982, 19.436], [0.885, -8.508, 19.419], [4.092, -14.286, 19.309], [3.687, -11.789, 19.291], [3.281, -9.261, 19.32], [2.876, -6.741, 19.339], [6.532, -14.93, 19.352], [6.109, -12.447, 19.332], [5.672, -9.98, 19.355], [8.517, -13.155, 19.34], [8.109, -10.641, 19.295], [10.519, -11.399, 19.358], [0.277, -11.91, 21.418], [-0.14, -9.414, 21.418], [2.69, -12.623, 21.418], [2.273, -10.127, 21.418], [1.856, -7.632, 21.418], [5.103, -13.336, 21.418], [4.686, -10.84, 21.418], [4.269, -8.345, 21.418], [-2.136, -11.197, 21.418], [7.516, -14.049, 21.418], [7.099, -11.553, 21.418], [6.682, -9.058, 21.418], [9.512, -12.266, 21.418], [3.107, -15.118, 21.418], [5.52, -15.831, 21.418], [-0.721, -12.801, 23.437], [-1.138, -10.306, 23.437], [1.692, -13.514, 23.437], [1.275, -11.019, 23.437], [0.858, -8.523, 23.437], [4.105, -14.227, 23.437], [3.688, -11.732, 23.437], [3.271, -9.236, 23.437], [2.854, -6.741, 23.437], [6.518, -14.94, 23.437], [6.101, -12.445, 23.437], [5.684, -9.949, 23.437], [8.514, -13.158, 23.437], [8.097, -10.662, 23.437], [10.51, -11.375, 23.437]]}, "notes_on_the_results": {"warnings": ["Some of the ceramic's atoms have moments in the joined cell, so its bare slab was relaxed with spin too, from those moments. That lowered it by 0.06 J/m², with moments that ended at up to 0.24 μB. The work to part allows for this, though only roughly, since the two cells' moments needn't be arranged alike. The ceramic's surface energy doesn't."]}, "run_times": ["search of a film's placings with PET-MAD (156 atoms): 227 s on 16 vCPUs (AMD EPYC).", "r²SCAN+rVV10 relaxation of a slab (156 atoms): 4,777 s on 60 vCPUs (AMD EPYC).", "r²SCAN+rVV10 relaxation of a slab, 5 runs (60 to 96 atoms): 234 to 3,035 s each on 16 vCPUs (AMD EPYC, Intel Xeon)."]}